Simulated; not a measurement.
{"formula": "C6H3ClN2O4", "space_group": "P2_12_12_1", "property": "band gap", "method": {"name": "HSE06, without phonons or spin–orbit coupling, but for the values that name the coupling", "program": "dft", "known_error": ""}, "notes": ["Coordinates of k are in the reciprocal axes of the conventional cell."], "structure": {"cell": {"a": 5.475, "b": 11.609, "c": 11.632}, "sites": [["C", "4a", 0.0799, 0.0818, 0.3864], ["C", "4a", 0.088, 0.36, 0.1632], ["C", "4a", 0.1077, 0.9051, 0.2759], ["C", "4a", 0.1123, 0.5349, 0.0528], ["C", "4a", 0.1893, 0.0155, 0.3012], ["C", "4a", 0.197, 0.4244, 0.0771], ["H", "4a", 0.1411, 0.1687, 0.4039], ["H", "4a", 0.1522, 0.2732, 0.1786], ["H", "4a", 0.1985, 0.8549, 0.2103], ["O", "4a", 0.0211, 0.1989, 0.944], ["O", "4a", 0.0402, 0.3839, 0.477], ["O", "4a", 0.1098, 0.6702, 0.9083], ["O", "4a", 0.108, 0.6072, 0.4052], ["N", "4a", 0.1148, 0.6306, 0.5078], ["N", "4a", 0.2369, 0.6116, 0.972], ["Cl", "4a", 0.069, 0.9272, 0.7261]], "relaxed_in": "r²SCAN+rVV10", "starting_structure": "a measured one from the Crystallography Open Database"}, "values": {"band_gap_eV": 3.31, "gap_type": "indirect", "valence_top_at": "Γ", "conduction_bottom_at": "zone-boundary point k = (0.5, 0, 0)", "least_direct_gap_eV": 3.48, "least_direct_gap_at": "Γ", "band_gap_with_spin_orbit_eV": 3.3}, "ground_state": {"method": "r²SCAN+rVV10", "program": "dft", "energy_above_hull_meV_per_atom": 638, "band_gap_eV": 2.37, "magnetic_order": "none"}, "notes_on_the_results": {"notes": ["The gap with spin–orbit coupling is HSE06's, less the 0.01 eV that the coupling takes from the gap in r²SCAN on this structure."]}, "run_times": {"this_property": ["HSE06 single point with band energies (64 atoms, 12 k-points, bands at 4 k-points): 95 s on 32 vCPUs (Intel Xeon).", "r²SCAN single point (64 atoms, 12 k-points): 61 s on 4 vCPUs (Intel Xeon).", "r²SCAN single point (64 atoms, 72 k-points): 43 s on 16 vCPUs (Intel Xeon).", "r²SCAN single point with band energies, 2 runs (64 atoms, 12 k-points): 20 s (bands at 8 k-points) and 70 s (bands at 50 k-points) on 16 vCPUs (Intel Xeon).", "r²SCAN+SOC single point with band energies (64 atoms, 12 k-points, with a search for the band edges over many further k-points): 5.2 min on 16 vCPUs (Intel Xeon).", "Together these used 2.9 vCPU-hours.", "Of these, the runs added for a study of the band edges with spin–orbit coupling (methods run: r²SCAN, r²SCAN+SOC) used 2.0 vCPU-hours.", "A calculation may also rest on runs that weren't added for it."]}}